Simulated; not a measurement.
{"formula": "AgPH2Se2", "space_group": "C2/m", "property": "refractive index and optical absorption", "method": {"name": "r²SCAN+rVV10 by independent particles, moved to HSE06's gap, without excitons, local fields, phonons or spin–orbit coupling", "program": "dft", "known_error": "In our tests on 54 crystals with direct gaps over 1.2 eV, it missed the refractive index measured below the gap by 3% on average, while Abbe numbers were about a quarter too high, and absorption near the edge was often only half the measured."}, "notes": ["Local fields would lower the index and the absorption most for light polarised perpendicular to its layers. In our tests on four layered semiconductors, that index less the one within the layers was 0.2 to 0.6 too high, so a large birefringence may be half the real one, and a small one many times too small or of the wrong sign.", "The onsets share the error of HSE06's gap. In our tests on 80 compounds of Cu or Ag, HSE06 missed the measured gap by 0.35 eV on average, and was usually too narrow.", "Coordinates of k are in the reciprocal axes of the conventional cell.", "The remaining notes are on the crystal's structure and ground state.", "r²SCAN+rVV10 puts Cu's and Ag's filled d levels too high, so such a compound's gap is typically 0.6 to 1.1 eV too narrow, and can close."], "structure": {"cell": {"a": 10.591, "b": 7.103, "c": 6.458, "beta": 113.51}, "sites": [["Ag", "4g", 0, 0.2349, 0], ["P", "4i", 0.202, 0, 0.7143], ["H", "8j", 0.1248, 0.1564, 0.5941], ["Se", "4i", 0.2105, 0, 0.0579], ["Se", "4i", 0.3959, 0, 0.6701]], "relaxed_in": "r²SCAN+rVV10", "starting_structure": "a calculated one, made by putting other elements into a structure from the Materials Project or the Crystallography Open Database and relaxing it with the learned potential PET-OMat"}, "values": {"refractive_index_at_long_wavelengths": 2.41, "electronic_permittivity": 5.8, "refractive_index_at_589_nm": 2.59, "refractive_index_at_589_nm_by_polarisation": {"at 55° from c": 2.44, "along b": 2.46, "at 31° from a": 2.86}, "birefringence_at_long_wavelengths": 0.332, "birefringence_at_589_nm": 0.421, "abbe_number": null, "onset_of_direct_absorption_at_1_per_μm_eV": 2.69, "onset_above_band_gap_eV": 0.56, "onset_of_direct_absorption_at_10_per_μm_eV": 3.24, "direct_absorption_at_589_nm_per_μm": 0, "efficiency_of_an_ideal_solar_cell_0.5_μm_thick_by_direct_absorption_percent": 10.1}, "ground_state": {"method": "r²SCAN+rVV10", "program": "dft", "energy_above_hull_meV_per_atom": 0, "magnetic_order": "none"}, "notes_on_the_results": {"notes": ["Every transition is moved up by 0.62 eV, which makes the least direct gap 2.16 eV, as in HSE06. The band gap in HSE06 is 2.13 eV, and without phonons nothing is absorbed between the two.", "The transition across r²SCAN+rVV10's least direct gap, at a point near k = (1.03, 0, −0.42), is weak: its Kane energy 2|p|²/m is 0.13 eV, as a mean over polarisations. The first transition at that point whose mean Kane energy is 1 eV or more lies 1.91 eV higher.", "Direct absorption that is under 1 per μm, but can still matter in a thick piece, begins at the least direct gap of 2.16 eV.", "Some polarisation reaches 1 per μm at 2.61 eV, and at 3.00 eV all of them do, a spread of 0.39 eV. The first polarisation lies at 30° from a and the last at 52° from c, 89° apart.", "Up to 9 eV, the mean ε₂, smoothed by 0.1 eV, has peaks of 6.8 at 5.1 eV and 7.0 at 8.2 eV.", "The mean index rises by 0.1737 from 656 to 486 nm, for an Abbe number of 9.2, which doesn't count, since the crystal absorbs at or near those wavelengths.", "Sunlight (AM1.5G) offers 11.8 mA/cm² above the band gap of 2.13 eV, of which a film 500 nm thick on a mirror, with no reflection at its front, absorbs 6.0. With only the radiative loss of a perfect absorber with that gap, a film's efficiency would be 10.1%."]}, "run_times": {"this_property": ["HSE06 single point with band energies (12 atoms, 48 k-points, bands at 9 k-points): 16 s on 16 vCPUs (AMD EPYC).", "r²SCAN+rVV10 single point with independent-particle optics (12 atoms, 80 k-points, 103 bands, k·p interpolation between the k-points): 48 s on 4 vCPUs (AMD EPYC).", "r²SCAN+rVV10 single point with independent-particle optics (12 atoms, 80 k-points, 1 k-point for the optics, 20 empty bands): 22 s on 4 vCPUs (AMD EPYC).", "Together these used 8.9 vCPU-minutes."]}}